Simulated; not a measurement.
{"formula": "La4AuGaN", "space_group": "Cmcm", "property": "Bader charges", "method": {"name": "r²SCAN, with Bader's analysis of the density", "program": "our DFT code", "known_error": "In our tests on over 100 crystals, our DFT code's and VASP's mean charges of an element differed by 0.01 e in the median, and by about 0.3 e at most, in perchlorates, where our DFT code's match a calculation with all the electrons."}, "notes": ["A Bader charge is not an oxidation state: in a salt it's usually smaller, and in an alloy it also counts how the atoms share the space.", "Our own script averages the atoms' charges, and gives any maximum of the density on a bond between two like atoms of a non-metal or metalloid to those atoms.", "Electrons between the atoms, as in an electride, count as an atom's unless the density has a maximum there.", "The values leave out spin–orbit coupling."], "structure": {"cell": {"a": 7.186, "b": 15.12, "c": 7.178}, "sites": [["La", "4c", 0, 0.0703, 0.25], ["La", "4c", 0, 0.4231, 0.25], ["La", "8d", 0.25, 0.25, 0], ["Au", "4c", 0, 0.8797, 0.25], ["Ga", "4c", 0, 0.6244, 0.25], ["N", "4c", 0, 0.2574, 0.25]], "relaxed_in": "r²SCAN", "starting_structure": "a calculated one from the Alexandria database"}, "values": {"mean_charges_e": {"La": 1.4, "Au": -1.99, "Ga": -1.77, "N": -1.81}, "mean_basin_volumes_Å3": {"La": 25.2, "Au": 40.3, "Ga": 38.8, "N": 15.1}}, "ground_state": {"method": "r²SCAN", "program": "our DFT code", "energy_above_hull_meV_per_atom": 67, "magnetic_order": "none"}, "run_times": {"this_property": ["Our DFT code, r²SCAN single point with Bader charges (14 atoms, 256 k-points): 15 s on 16 vCPUs (AMD EPYC)."]}}